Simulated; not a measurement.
{"formula": "Tl2TbYS4", "space_group": "P2/m", "property": "relaxed structure and formation energy", "method": {"name": "r²SCAN+rVV10", "program": "our DFT code"}, "notes": ["A learned potential took the relaxation's first steps, and DFT finished it. No distortion of lower symmetry was looked for, except any that an order of spins or orbitals brings, so the crystal may be unstable against one.", "The values with spin–orbit coupling rest on a further run, with no atom moved. All the others leave it out. In our tests on six compounds, our DFT code and VASP differed by 0.01 eV per atom on average in the coupling's effect on the formation energy.", "The hull is built from a list of measured and predicted phases of these elements, in the same method. Most of those were relaxed by a learned potential and then loosely by DFT, which in a few left the potential's cell as it was.", "A label such as Tl1 counts that element's sites, in the structure's order.", "Our list of phases has no other structure of this formula, so none was compared.", "Tb is calculated as trivalent, with its 4f electrons held in the core, so their moment and levels are left out. Its PAW file is pslibrary's, regenerated with an added f projector that was set by agreement with VASP.", "Holding 4f in the core leaves false steps in formation energy from one lanthanide to the next. The energy above the hull mostly cancels these steps. A frozen 4f shell overstates the lanthanides' contraction. In our r²SCAN tests against measured cells, insulators' volumes were typically 2% too large with Pr or Nd and 1 to 2% too small with Dy to Tm, against 0.5% too large with Y, La or Lu.", "The gap in r²SCAN+rVV10 is typically 20 to 30% too narrow, by our tests.", "With spin–orbit coupling a gap in r²SCAN+rVV10 is usually too narrow, so it needn't be nearer the real one than the gap without.", "Its values with spin–orbit coupling are our DFT code's without it, plus the changes that VASP finds in r²SCAN, since our DFT code can't add it with our PAW files that hold 4f electrons in the core."], "structure": {"cell": {"a": 6.928, "b": 4, "c": 7.805, "beta": 107.21}, "sites": [["Tl", "1a", 0, 0, 0], ["Tl", "1e", 0.5, 0.5, 0], ["Tb", "1f", 0, 0.5, 0.5], ["Y", "1g", 0.5, 0, 0.5], ["S", "2m", 0.2343, 0, 0.7008], ["S", "2n", 0.2672, 0.5, 0.2996]], "relaxed_in": "r²SCAN+rVV10", "before_relaxation": {"source": "a calculated one from the Alexandria database", "space_group": "P2/m", "cell": {"a": 7.004, "b": 4.044, "c": 7.874, "beta": 107.24}, "sites": [["Tl", "1a", 0, 0, 0], ["Tl", "1e", 0.5, 0.5, 0], ["Tb", "1f", 0, 0.5, 0.5], ["Y", "1g", 0.5, 0, 0.5], ["S", "2m", 0.2335, 0, 0.6986], ["S", "2n", 0.2678, 0.5, 0.3017]]}}, "values": {"formation_energy_eV_per_atom": -1.735, "energy_above_hull_meV_per_atom": 0, "band_gap_eV": 1.73, "gap_is_direct": false, "least_direct_gap_eV": 1.92, "density_g_per_cm3": 6.31, "volume_Å3_per_atom": 25.83, "magnetic_order_without_4f_moments": "none", "formation_energy_with_spin_orbit_eV_per_atom": -1.702, "band_gap_with_spin_orbit_eV": 1.62, "least_direct_gap_with_spin_orbit_eV": 1.9, "dimensions_of_bonding": 3, "is_polar": false, "nearest_neighbours_Å": {"Tb–S": 2.75, "Y–S": 2.75, "Tl–S": 3.21}, "neighbours": {"Tl1": "6 S at 3.21 Å [TlS₆ octahedron, angles 77 to 103°]", "Tl2": "6 S at 3.21 Å [TlS₆ octahedron, angles 77 to 103°]", "Tb": "6 S at 2.75 Å [TbS₆ octahedron, angles 87 to 93°]", "Y": "6 S at 2.75 Å [YS₆ octahedron, angles 87 to 93°]", "S1": "1 Y at 2.75 Å, 2 Tb at 2.75 Å and 3 Tl at 3.21 Å", "S2": "2 Y at 2.75 Å, 1 Tb at 2.75 Å and 3 Tl at 3.21 Å"}, "lowest_mixture_of_other_formulas": [{"formula": "TlTbS2", "space_group": "R-3m", "share_of_atoms": 0.5, "formation_energy_eV_per_atom": -1.734, "structure_is_from": "the Materials Project"}, {"formula": "TlYS2", "space_group": "R-3m", "share_of_atoms": 0.5, "formation_energy_eV_per_atom": -1.736, "structure_is_from": "the Materials Project"}], "energy_above_that_mixture_meV_per_atom": 0}, "notes_on_the_results": {"notes": ["Through its 6 S, Tl1 shares edges with 6 Tl, 4 Tb and 2 Y, and corners with 6 Y. Through its 6 S, Tl2 shares edges with 6 Tl, 2 Tb and 4 Y, and corners with 6 Tb. Through its 6 S, Tb shares edges with 6 Tl, 2 Tb and 4 Y, and corners with 6 Tl. Through its 6 S, Y shares edges with 6 Tl, 4 Tb and 2 Y, and corners with 6 Tl.", "The formation energy is relative to hcp Tl, hcp Tb (taken without spin, though weak 5d moments would lower that metal by about 20 meV per atom in r²SCAN with 4f frozen), hcp Y (ferromagnetic in r²SCAN+rVV10, unlike the real metal; the moments lower that metal by about 40 meV per Y atom) and orthorhombic S₈.", "No moments survive from a start with parallel spins.", "The band gap is indirect, from the zone-boundary point k = (0, 0, 0.5) to the zone-boundary point k = (0.5, 0.5, −0.5). The least direct gap lies at the zone-boundary point k = (0, 0, 0.5). Here k is in the reciprocal axes of the conventional cell.", "In VASP's r²SCAN, the gap with spin–orbit coupling is 1.67 eV, against 1.79 eV without it. Its band edges weren't searched for again with spin–orbit coupling, so its gap with that may be too wide."], "on_the_method": {"known_error": "On compounds with a large volume per atom in our tests, it missed measured formation enthalpies by 0.06 eV per atom and volumes by 1.7% on average. Its competing phases and elements may have used any of our builds. Put on one zero, their energies agreed within 0.13 meV per atom in nine of ten, but about one magnetic run in fifty ended in another state."}}, "run_times": {"relaxation_and_ground_state": ["The learned potential PET-OMat, first guess at the structure, which DFT may not use (8 atoms): 5 s on 4 vCPUs (AMD EPYC).", "Our DFT code, r²SCAN+rVV10 single point (8 atoms, 50 k-points, spin-polarised): 13 s on 4 vCPUs (Intel Xeon).", "Our DFT code, r²SCAN+rVV10 relaxation (8 atoms, 50 k-points, 5 steps): 16 s on 4 vCPUs (Intel Xeon).", "Our DFT code, r²SCAN+rVV10 relaxation (8 atoms, 200 k-points, 5 steps): 16 s on 16 vCPUs (Intel Xeon).", "Our DFT code, r²SCAN+rVV10 single point with band energies (8 atoms, 50 k-points, bands at 111 k-points): 6 s on 16 vCPUs (Intel Xeon).", "Our DFT code, r²SCAN+rVV10 single point with band energies (8 atoms, 50 k-points, bands at 33 k-points): 9 s on 4 vCPUs (Intel Xeon)."]}}